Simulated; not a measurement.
{"property": "core-level binding energies and their shifts (XPS)", "surface": "bare Ta(110)", "species": "Hhfac (hexafluoroacetylacetone (enol)), adsorbed whole. 2 of its O are each bonded to 2 Ta of the surface; 2 of its C are each bonded to 1 Ta of the surface; 1 of its C is bonded to 2 Ta of the surface.", "structure_from": "r²SCAN+rVV10 in our DFT code relaxed it, after a search with a learned potential. It's the lowest structure found in which the adsorbate stays whole, and its reactions, which may lead lower, weren't searched for. In that functional it lies at -4.71 eV from the clean slab and the free adsorbate.", "series": ["Core levels after adsorption of Hhfac on the close-packed faces of bare metals, changing the metal"], "slab": "The slab was cut from the bulk crystal, with 4 atomic layers. The lowest 2 are held at the bulk's places. Here its cell has 64 Ta, 2 O, 5 C, 6 F and 2 H in all, on 1.23 nm², which makes 0.81 of the added species per nm².", "definition": "A binding energy is the energy that takes one electron out of that atom's core shell, with the other electrons relaxed and the nuclei held, as in the main line of an X-ray photoelectron spectrum (XPS). It counts from the Fermi level. For a shift from a gas, the clean face's work function is added. A shift is this line less the other, so that a positive one is a higher binding energy. Its initial-state part is the change in the depth of the shell's Kohn–Sham level without a hole, and its final-state part is the rest, which is negative where the hole is better screened. Satellites, multiplets and vibrations are left out.", "method": "Plane-wave PAW DFT in VASP 6.6.1, in r²SCAN, RPBE and PBEsol, all on that one structure, with a cutoff of 450 eV, real-space projectors, Gaussian smearing of 0.15 eV, a shifted 3×3 mesh, and the Coulomb kernel cut off across the vacuum. The PAW files are Ta_pv, O, C, F and H. Each energy is the difference of two self-consistent total energies, with and without the hole (ΔSCF). The hole is spherical and has no spin, and the rest of the core is frozen. The runs have no spin. The electron goes to the Fermi level. Our own classical correction, for a charge and its mirror image with the calculated dipole, takes out the repulsion of the hole's periodic images. Charges are Bader's, from critic2, and count the hole's own. They're only a rough guide to a shift, since a hole makes its atom's basin swell, and the border between two atoms of one element moves easily. So a species' gain of Bader electrons overstates what the hole draws from the slab, most of all where its atom is bonded to the surface. A bond here is a distance within about 0.4 Å of the sum of two covalent radii.", "scale": "The calculation gives only differences, so each functional is made to match one measured line of each element, which no shift depends on: O 1s at 539.9 eV in H2O gas (as given by Ozaki et al., 2016); C 1s at 290.84 eV in CH4 gas (as given by Wang and Chong, 2025); F 1s at 694.31 eV in HF gas (as given by Beach, 1985); Ta 4f7/2 at 21.6 eV from the Fermi level in tantalum (as given by the X-Ray Data Booklet).", "known_errors": "Our lab check was on faces of metals, clean and with atoms or small molecules. r²SCAN missed 19 measured shifts of the substrate's own top atoms by 0.07 eV on average, or 20% of their mean size (RPBE by 0.06 eV and PBEsol by 0.06 eV), and by 0.1 at most, and had the right sign in 15 of the 15 of 0.2 eV or more. It missed 34 binding energies by 0.20 eV on average, or 0.05% (RPBE by 0.26 eV and PBEsol by 0.27 eV), and by 0.7 at most. In a change of those from one species or surface to another it missed by 0.29 eV, or 23% of the changes' mean size. That met our own marks. It had no case like this one, with such a species on this sort of substrate, so these values' errors may be larger. On the molecules by which we chose the PAW files, r²SCAN's shifts differed on average from those of all-electron PySCF, whose whole core relaxes, by 0.03 eV for O (2%; 8 molecules; 0.05 eV in the final-state part alone), 0.05 eV for C (1%; 10 molecules; 0.03 eV in the final-state part alone), 0.03 eV for F (3%; 8 molecules; 0.01 eV in the final-state part alone) and 0.19 eV for Ta (6%; 3 molecules; 0.07 eV in the final-state part alone). In tests on Al, Cu or Ru, a line moved by 0.02 eV on average and 0.07 at most with the holes twice as far apart, at the same coverage (6 holes, in PBEsol); by 0.01 eV on average and 0.02 at most with a finer k-mesh (6 holes, in PBEsol); by 0.04 eV on average and 0.14 at most with a cutoff of 600 eV and exact projectors (6 holes, in r²SCAN). At the top of a tall species the holes' distance moved one by 0.11 eV. No thicker slab of a metal was tested. No shift of a surface species from a free molecule was checked against measurements, and such a one also has the error of the face's vacuum level. The lines are for this coverage, and include the field of the species in the other cells. In three PBEsol tests outside metals, a quarter of the coverage moved a line by 0.14 to 0.37 eV, or 14 to 27% of the species' change to the vacuum level. A line also depends on its structure: bonds 0.02 Å shorter moved one molecule's Hf 4f by 0.22 eV.", "substrate": {"about": "Its own lines are of a hole in a supercell of 64 atoms of the bulk crystal, at the slab's calculated lattice. The scales' crystals have lattices of their own, so even a pure metal's line can differ a little from the one that sets its scale.", "binding_energy_eV": {"Ta 4f7/2": {"r²SCAN": 21.57, "RPBE": 21.57, "PBEsol": 21.57}}, "clean_face's_work_function_eV": {"r²SCAN": 4.89, "RPBE": 4.66, "PBEsol": 4.88}, "work_function_with_the_species_in_r²SCAN_eV": 4.78}, "lines": [{"line": "O 1s", "atom": "O1", "which_is": "O in Hhfac, bonded to C, and to 2 Ta of the surface", "atoms_like_it_with_itself": 1, "bond_lengths_ang": {"C": [1.42], "surface Ta": [2.09, 2.13]}, "height_over_the_clean_face's_outermost_heavy_atom_ang": 1.6, "binding_energy_eV": {"r²SCAN": 531.91, "RPBE": 531.89, "PBEsol": 532.07}, "shifts": [{"from": "free Hhfac's O bonded to C", "eV": {"RPBE": -2.14, "PBEsol": -1.99}, "initial-state_part_in_r²SCAN_eV": 0.85, "final-state_part_in_r²SCAN_eV": -2.96}], "in_r²SCAN": {"bader_charge_without_and_with_the_hole_e": [-1.18, -0.75], "species'_gain_of_bader_electrons_with_the_hole": 0.61, "correction_for_the_hole's_images_already_included_eV": 0.0}}, {"line": "C 1s", "atom": "C2", "which_is": "C in Hhfac, bonded to H and 2 C, and to 2 Ta of the surface", "atoms_like_it_with_itself": 1, "bond_lengths_ang": {"H": [1.09], "C": [1.51, 1.51], "surface Ta": [2.37, 2.41]}, "height_over_the_clean_face's_outermost_heavy_atom_ang": 1.9, "binding_energy_eV": {"r²SCAN": 284.42, "RPBE": 284.46, "PBEsol": 284.59}, "shifts": [{"from": "free Hhfac's C bonded to H and 2 C", "eV": {"r²SCAN": -2.48, "RPBE": -2.45, "PBEsol": -2.33}, "initial-state_part_in_r²SCAN_eV": 0.49, "final-state_part_in_r²SCAN_eV": -2.97}], "in_r²SCAN": {"bader_charge_without_and_with_the_hole_e": [-0.43, -1.19], "species'_gain_of_bader_electrons_with_the_hole": 0.7, "correction_for_the_hole's_images_already_included_eV": -0.01}}, {"line": "F 1s", "atom": "F3", "which_is": "F in Hhfac, bonded to C", "atoms_like_it_with_itself": 6, "bond_lengths_ang": {"C": [1.34]}, "height_over_the_clean_face's_outermost_heavy_atom_ang": 3.5, "binding_energy_eV": {"r²SCAN": 687.72, "RPBE": 687.65, "PBEsol": 687.67}, "shifts": [{"from": "free Hhfac's F bonded to C (the mean of 6 such atoms, at 694.49 eV in r²SCAN, which lie from 694.41 to 694.63)", "eV": {"r²SCAN": -1.88, "RPBE": -1.95, "PBEsol": -1.89}, "initial-state_part_in_r²SCAN_eV": 0.03, "final-state_part_in_r²SCAN_eV": -1.91}], "in_r²SCAN": {"bader_charge_without_and_with_the_hole_e": [-0.67, 0.04], "species'_gain_of_bader_electrons_with_the_hole": 0.45, "range_of_the_like_atoms'_initial-state_shifts_from_this_one_eV": [-0.19, 0.27], "correction_for_the_hole's_images_already_included_eV": -0.08}}, {"line": "O 1s", "atom": "O4", "which_is": "O in Hhfac, bonded to H and C, and to 2 Ta of the surface", "atoms_like_it_with_itself": 1, "bond_lengths_ang": {"H": [0.98], "C": [1.47], "surface Ta": [2.3, 2.44]}, "height_over_the_clean_face's_outermost_heavy_atom_ang": 1.9, "binding_energy_eV": {"r²SCAN": 534.26, "RPBE": 534.16, "PBEsol": 534.26}, "shifts": [{"from": "free Hhfac's O bonded to H and C", "eV": {"r²SCAN": -1.28, "RPBE": -1.39, "PBEsol": -1.25}, "initial-state_part_in_r²SCAN_eV": 1.46, "final-state_part_in_r²SCAN_eV": -2.74}], "in_r²SCAN": {"bader_charge_without_and_with_the_hole_e": [-1.23, -0.82], "species'_gain_of_bader_electrons_with_the_hole": 0.6, "correction_for_the_hole's_images_already_included_eV": 0.0}}, {"line": "C 1s", "atom": "C5", "which_is": "C in Hhfac, bonded to O and 2 C, and to Ta of the surface", "atoms_like_it_with_itself": 2, "bond_lengths_ang": {"O": [1.47], "C": [1.5, 1.51], "surface Ta": [2.2]}, "height_over_the_clean_face's_outermost_heavy_atom_ang": 2.0, "binding_energy_eV": {"r²SCAN": 285.88, "RPBE": 285.83, "PBEsol": 285.98}, "shifts": [{"from": "free Hhfac's C bonded to O and 2 C (the one at 294.33 eV in r²SCAN, 1.31, 1.36 and 1.52 Å from its heavy neighbours)", "eV": {"r²SCAN": -3.56, "RPBE": -3.51, "PBEsol": -3.4}, "initial-state_part_in_r²SCAN_eV": -0.69, "final-state_part_in_r²SCAN_eV": -2.87}], "in_r²SCAN": {"bader_charge_without_and_with_the_hole_e": [0.14, -0.62], "species'_gain_of_bader_electrons_with_the_hole": 0.73, "correction_for_the_hole's_images_already_included_eV": -0.01}}, {"line": "C 1s", "atom": "C6", "which_is": "C in Hhfac, bonded to 3 F and C", "atoms_like_it_with_itself": 2, "bond_lengths_ang": {"F": [1.34, 1.35, 1.35], "C": [1.51]}, "height_over_the_clean_face's_outermost_heavy_atom_ang": 3.2, "binding_energy_eV": {"r²SCAN": 291.63, "RPBE": 291.37, "PBEsol": 291.43}, "shifts": [{"from": "free Hhfac's C bonded to 3 F and C (the one at 298.76 eV in r²SCAN, 1.32, 1.34, 1.35 and 1.54 Å from its heavy neighbours)", "eV": {"r²SCAN": -2.24, "RPBE": -2.29, "PBEsol": -2.24}, "initial-state_part_in_r²SCAN_eV": 0.0, "final-state_part_in_r²SCAN_eV": -2.24}], "in_r²SCAN": {"bader_charge_without_and_with_the_hole_e": [1.81, 0.81], "species'_gain_of_bader_electrons_with_the_hole": 0.59, "range_of_the_like_atoms'_initial-state_shifts_from_this_one_eV": [0.0, 0.27], "correction_for_the_hole's_images_already_included_eV": -0.04}}, {"line": "Ta 4f7/2", "atom": "Ta7", "which_is": "surface Ta bonded to 10 Ta, and to 2 C of the species", "atoms_like_it_with_itself": 2, "bond_lengths_ang": {"Ta": "2.76 to 3.51", "species C": [2.2, 2.41]}, "height_over_the_clean_face's_outermost_heavy_atom_ang": 0.0, "binding_energy_eV": {"r²SCAN": 21.98, "RPBE": 21.94, "PBEsol": 21.93}, "shifts": [{"from": "the substrate's own line", "eV": {"r²SCAN": 0.41, "RPBE": 0.37, "PBEsol": 0.36}, "initial-state_part_in_r²SCAN_eV": 0.43, "final-state_part_in_r²SCAN_eV": -0.02}], "in_r²SCAN": {"bader_charge_without_and_with_the_hole_e": [0.38, -0.38], "range_of_the_like_atoms'_initial-state_shifts_from_this_one_eV": [0.0, 0.14], "correction_for_the_hole's_images_already_included_eV": 0.0}}, {"line": "Ta 4f7/2", "atom": "Ta8", "which_is": "surface Ta bonded to 10 Ta, and to 2 O of the species", "atoms_like_it_with_itself": 1, "bond_lengths_ang": {"Ta": "2.74 to 3.58", "species O": [2.13, 2.3]}, "height_over_the_clean_face's_outermost_heavy_atom_ang": 0.0, "binding_energy_eV": {"r²SCAN": 22.34, "RPBE": 22.29, "PBEsol": 22.29}, "shifts": [{"from": "the substrate's own line", "eV": {"r²SCAN": 0.78, "RPBE": 0.73, "PBEsol": 0.72}, "initial-state_part_in_r²SCAN_eV": 0.88, "final-state_part_in_r²SCAN_eV": -0.1}], "in_r²SCAN": {"bader_charge_without_and_with_the_hole_e": [0.46, -0.23], "correction_for_the_hole's_images_already_included_eV": 0.0}}, {"line": "Ta 4f7/2", "atom": "Ta9", "which_is": "surface Ta bonded to 10 Ta, and to O of the species", "atoms_like_it_with_itself": 1, "bond_lengths_ang": {"Ta": "2.76 to 3.51", "species O": [2.44]}, "height_over_the_clean_face's_outermost_heavy_atom_ang": 0.1, "binding_energy_eV": {"r²SCAN": 22.06, "RPBE": 22.03, "PBEsol": 22.05}, "shifts": [{"from": "the substrate's own line", "eV": {"r²SCAN": 0.5, "RPBE": 0.47, "PBEsol": 0.48}, "initial-state_part_in_r²SCAN_eV": 0.62, "final-state_part_in_r²SCAN_eV": -0.12}], "in_r²SCAN": {"bader_charge_without_and_with_the_hole_e": [-0.01, -0.66], "correction_for_the_hole's_images_already_included_eV": 0.0}}, {"line": "Ta 4f7/2", "atom": "Ta10", "which_is": "surface Ta bonded to 10 Ta, and to O of the species", "atoms_like_it_with_itself": 1, "bond_lengths_ang": {"Ta": "2.85 to 3.39", "species O": [2.09]}, "height_over_the_clean_face's_outermost_heavy_atom_ang": 0.1, "binding_energy_eV": {"r²SCAN": 22.51, "RPBE": 22.45, "PBEsol": 22.45}, "shifts": [{"from": "the substrate's own line", "eV": {"r²SCAN": 0.95, "RPBE": 0.89, "PBEsol": 0.88}, "initial-state_part_in_r²SCAN_eV": 1.02, "final-state_part_in_r²SCAN_eV": -0.07}], "in_r²SCAN": {"bader_charge_without_and_with_the_hole_e": [0.41, -0.29], "correction_for_the_hole's_images_already_included_eV": 0.0}}], "agreement_of_the_functionals": {"shifts_whose_sign_they_agree_on": 10, "shifts_whose_sign_they_disagree_on": 0, "their_mean_span": "0.09 eV, or 6% of the shifts' mean size"}, "clean_face's_top_atoms'_binding_energies_in_r²SCAN_eV": ["Ta bonded to 10 Ta, 0.0 Å deep: 21.91", "Ta bonded to 14 Ta, 2.2 Å deep: 21.58"], "structure": {"about": "In Å, with z along the outward normal. The atoms with lines are numbered, and the rest of the species and the slab's nearest atoms follow.", "cell_ang": [[11.41, 0.0, 0.0], [-3.803, 10.757, 0.0], [0.0, 0.0, 22.0]], "atoms": ["O1 0.00 0.00 0.00", "C2 -2.48 0.04 0.30", "F3 -1.92 -2.29 1.93", "O4 -1.41 2.32 0.25", "C5 -2.64 1.54 0.43", "C6 -0.92 -1.45 1.63", "Ta7 -3.53 1.15 -1.55", "Ta8 -0.36 1.39 -1.57", "Ta9 -1.45 3.99 -1.53", "Ta10 0.36 -1.45 -1.46", "C -1.18 -0.73 0.32", "C -3.31 2.06 1.66", "F -4.39 1.34 1.99", "F -3.70 3.35 1.50", "F -2.47 2.07 2.72", "F 0.22 -2.17 1.58", "F -0.80 -0.59 2.66", "H -3.19 -0.45 0.98", "H -0.83 2.29 1.04", "Ta -2.48 -1.49 -1.51", "Ta 0.45 2.60 -3.89", "Ta -6.28 1.27 -1.60", "Ta -2.37 6.59 -1.58", "Ta -4.35 -0.12 -3.87", "Ta 2.42 1.23 -1.62", "Ta -0.53 5.28 -3.85", "Ta -2.41 2.59 -3.76", "Ta 1.39 3.93 -1.64", "Ta -0.53 -2.80 -3.83", "Ta -1.47 -0.10 -3.76", "Ta 1.37 -0.12 -3.80", "Ta -4.38 3.94 -1.57", "Ta 3.30 -1.52 -1.62", "Ta -5.34 -1.44 -1.60", "Ta -5.27 2.59 -3.84", "Ta 0.46 6.60 -1.59", "Ta -3.37 5.26 -3.82", "Ta -1.44 -4.19 -1.61", "Ta 2.31 -2.81 -3.83"]}, "run_times": ["the ground state of a slab in VASP, in PBEsol and then RPBE and then r²SCAN (79 atoms): 1,589 s on 16 vCPUs (Intel Xeon).", "a core hole of a slab in VASP, in PBEsol and then RPBE and then r²SCAN, 10 runs (79 atoms): 1,833 to 3,363 s each on 16 vCPUs (AMD EPYC, Intel Xeon)."]}